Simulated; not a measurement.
{"formula": "Na6SbP", "space_group": "P-6m2", "property": "refractive index and optical absorption", "method": {"name": "r²SCAN+rVV10 by independent particles, moved to HSE06's gap, without excitons, local fields, phonons or spin–orbit coupling", "program": "dft", "known_error": "In our tests on 54 crystals with direct gaps over 1.2 eV, it missed the refractive index measured below the gap by 3% on average, while Abbe numbers were about a quarter too high, and absorption near the edge was often only half the measured."}, "notes": ["If p, d or f levels of Sb form a band edge, spin–orbit coupling mixes them, which can shrink the spread between polarisations.", "The remaining notes are on the crystal's structure and ground state.", "Without spin–orbit coupling, a narrow gap in r²SCAN+rVV10 of a compound of Sb, Te, Hg or Tl can be too wide as well as too narrow.", "With spin–orbit coupling a gap in r²SCAN+rVV10 is usually too narrow, so it needn't be nearer the real one than the gap without."], "caution": "Some of these results are doubtful; see the notes after them.", "structure": {"cell": {"a": 5.124, "c": 9.095}, "sites": [["Na", "1a", 0, 0, 0], ["Na", "1b", 0, 0, 0.5], ["Na", "2h", "1/3", "2/3", 0.3402], ["Na", "2i", "2/3", "1/3", 0.1788], ["Sb", "1c", "1/3", "2/3", 0], ["P", "1f", "2/3", "1/3", 0.5]], "relaxed_in": "r²SCAN+rVV10", "starting_structure": "a calculated one from the Open Quantum Materials Database"}, "values": {"refractive_index_at_long_wavelengths": 2.69, "electronic_permittivity": 7.22, "refractive_index_at_589_nm": 3.18, "refractive_index_at_589_nm_by_polarisation": {"across c": 3.12, "along c": 3.29}, "birefringence_at_long_wavelengths": 0.039, "birefringence_at_589_nm": 0.17, "abbe_number": null, "onset_of_direct_absorption_at_1_per_μm_eV": 1.03, "onset_above_band_gap_eV": 0.17, "onset_of_direct_absorption_at_10_per_μm_eV": 2.28, "direct_absorption_at_589_nm_per_μm": 7.3, "efficiency_of_an_ideal_solar_cell_0.5_μm_thick_by_direct_absorption_percent": 24.9}, "ground_state": {"method": "r²SCAN+rVV10", "program": "dft", "energy_above_hull_meV_per_atom": 19, "magnetic_order": "none"}, "notes_on_the_results": {"notes": ["Every transition is moved up by 0.08 eV, which makes the least direct gap 0.86 eV, as in HSE06. That is also its band gap.", "The transition across r²SCAN+rVV10's least direct gap, at Γ, is allowed: its Kane energy 2|p|²/m is 2.45 eV, as a mean over polarisations (3.7 across c and 0.00 along c). That is summed over the 2 transitions within about 0.03 eV of the lowest.", "Some polarisation reaches 1 per μm at 0.93 eV, and at 1.22 eV all of them do, a spread of 0.29 eV. By axis, it is first reached at 0.93 eV across c and 1.22 eV along c.", "Up to 8 eV, the mean ε₂, smoothed by 0.1 eV, has peaks of 12 at 2.8 eV and 9.0 at 4.4 eV.", "Light of 589 nm lies above the direct gap, so the index there is the real part of a complex one, which we haven't tested and which can change fast with the wavelength. The mean index rises by 0.7113 from 656 to 486 nm, for an Abbe number of 3.1, which doesn't count, since the crystal absorbs at or near those wavelengths.", "Sunlight (AM1.5G) offers 52.1 mA/cm² above the band gap of 0.86 eV, of which a film 500 nm thick on a mirror, with no reflection at its front, absorbs 46.9. With only the radiative loss of a perfect absorber with that gap, a film's efficiency would be 24.9%.", "Spin–orbit coupling, which is left out, narrows the least direct gap by 0.19 eV, and may move the onsets by as much. The absorption at 589 nm could then be much stronger.", "The onsets share the error of HSE06's gap. In our tests on 27 semiconductors to which it gave under 1 eV, HSE06 missed the measured gap by 0.2 eV on average."]}, "run_times": {"this_property": ["HSE06 single point with band energies (8 atoms, 81 k-points, bands at 2 k-points): 26 s on 16 vCPUs (Intel Xeon).", "r²SCAN+rVV10 single point with independent-particle optics (8 atoms, 196 k-points, 75 bands, k·p interpolation between the k-points): 23 s on 4 vCPUs (AMD EPYC).", "r²SCAN+rVV10 single point with independent-particle optics (8 atoms, 196 k-points, 1 k-point for the optics, 13 empty bands): 13 s on 4 vCPUs (AMD EPYC).", "Together these used 9.3 vCPU-minutes."]}}